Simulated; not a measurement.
{"molecule": "Si(CF3)4", "what": "The cross section and rate for the ionisation of tetrakis(trifluoromethyl)silane by electrons, with its polarisability, in the gas", "formula": "C4F12Si", "ligands": {"CF3": "trifluoromethyl"}, "about": "Each species is calculated as one molecule in vacuum, in its lowest form found. Molecules are chosen to fill series, and some have never been made.", "series": ["The ions of M(CF3)4, in the gas", "The ions of SiX4, in the gas", "The ions of SiH₄₋ₙ(CF3)ₙ, in the gas", "The ions of SiMe₄₋ₙ(CF3)ₙ, in the gas", "The ions of Si(CF3)ₙ, in the gas", "The ions of Si(CF3)₄₋ₙFₙ, in the gas", "The ions of Si(CF3)₄₋ₙClₙ, in the gas"], "method": {"structure": "The lowest form found of the neutral, a singlet, from starts that the learned potential OrbMol-v2 proposed. It was relaxed in ωB97X-D3(BJ), in PySCF.", "cross_section": "The binary-encounter-Bethe (BEB) model of Kim and Rudd (Phys. Rev. A 50, 3954), a formula with no fitted constant, on the binding and kinetic energies of Hartree–Fock orbitals from PySCF 2.15.1. Those are in def2-TZVP. The level with the largest share (98%) of the orbital that ωB97X-D3(BJ)'s ion lacks is moved to ωB97M-V's vertical ionisation energy, as is any that lies above that, and the others keep Hartree–Fock's energies, which are often too deep. The rates depend strongly on those levels, so they're rougher than the peak. It's the total over all the ions that a collision gives, but leaves out excitation followed by autoionisation. Orbitals of like energies are listed together. Atoms beyond Ne have that basis uncontracted, and SBKJC core potentials, after Huo and Kim (Chem. Phys. Lett. 319, 576). Ionisation from those cores is left out.", "on_G₀W₀'s_levels": "The same sum, on ωB97X-D3(BJ)'s orbitals in that basis, with their binding energies from PySCF's G₀W₀ (density-fitted, by analytic continuation), and with no level moved. Each estimates a band of the photoelectron spectrum, without spin–orbit coupling, though beyond about 20 eV a real band often breaks up into satellites. Levels that DFT puts deeper than 40 eV only keep DFT's energies, and are marked so. A level's make-up is Löwdin's, in the free atoms' orbitals.", "dipole_and_polarisability": "ωB97M-V without its VV10 term, in PySCF, with all electrons in x2c-TZVPPall and diffuse functions. The polarisability is the electronic part alone, from the dipole in small static fields."}, "checks_against_measurements": ["On 13 measured peak cross sections of main-group molecules (etchants, CO2 and halides of Si, Ga, Ge and Sn), BEB on Hartree–Fock's levels is off by a mean of 1.54 Å² (20.6%), and it misses the limits that were set beforehand (20% in values, 50% in their differences, and 85% of those with the right sign). Its mean signed error is -9.8%, and its largest is 3.71 Å². Its differences between related molecules are 38% off, and 10 of the 11 that are clearly not zero have the right sign. On those 13, BEB on G₀W₀'s levels is off by 22.7%, and misses the limits too. On 7 more (alcohols, oxides of nitrogen and C2H2), which are too few to judge, the two are off by 12.5% and 20.6%, or 16.1% and 19.5% with a rough value for SiMe4.", "The rates, and the cross sections away from the peak, aren't checked.", "On 240 measured photoelectron bands up to 20 eV, of 50 small closed-shell molecules with no metal (matched in order), G₀W₀ is off by a mean of 0.24 eV (1.6%) and at most 1.0 eV, which passes the limit of 3% that was set beforehand. On 58 measured first bands of closed shells, many with heavy atoms, G₀W₀ is off by a mean of 0.15 eV (1.3%) and at most 0.5 eV, which passes the limit of 3% that was set beforehand. Radicals' aren't checked.", "On 16 measured polarisabilities (of hydrides, halides, three metallocenes and OsO4), ωB97M-V is off by a mean of 0.31 Å³ (3.6%), which passes the limit of 6% that was set beforehand, as do its trends. It had no case like this one, so this counts as unchecked."], "doubts": ["Some of these results are doubtful; see the notes after them."], "vertical_ionisation_energy_eV": {"ωB97M-V": 12.85, "PBE0-D3(BJ)": 12.38, "r²SCAN-D4": 11.78, "B2GP-PLYP-D3(BJ)": 12.9}, "Hartree–Fock_orbitals_[binding_eV,kinetic_eV,electrons]": [[14.9, 63.6, 6, "moved to the ionisation energy"], [18.5, 70.5, 2], [18.7, 93.7, 14], [19.1, 90.2, 10], [20.2, 84.9, 16], [23.1, 73.5, 16], [23.4, 69.1, 6], [24.8, 57.3, 2], [27.3, 78.4, 6], [28.4, 59.0, 2], [45.4, 105.2, 16], [47.9, 91.6, 8], [314.0, 436.5, 8], [717.7, 1013.4, 24]], "BEB_cross_section_Å²": {"15 eV": 0.309, "20 eV": 1.22, "30 eV": 6.04, "50 eV": 12.8, "70 eV": 16.0, "100 eV": 17.8, "200 eV": 16.9, "500 eV": 11.5, "1000 eV": 7.41}, "its_peak": {"eV": 124, "Å²": 18.0}, "BEB_rate_coefficient_for_Maxwellian_electrons_m³_per_s": {"kT = 2 eV": {"value": 4.1e-17, "with_the_methods'_highest_and_lowest_ionisation_energies": [4e-17, 7.5e-17]}, "kT = 3 eV": {"value": 5.7e-16, "with_the_methods'_highest_and_lowest_ionisation_energies": [5.7e-16, 8.3e-16]}, "kT = 5 eV": {"value": 6.6e-15, "with_the_methods'_highest_and_lowest_ionisation_energies": [6.5e-15, 7.9e-15]}, "kT = 10 eV": {"value": 6e-14, "with_the_methods'_highest_and_lowest_ionisation_energies": [5.9e-14, 6.5e-14]}}, "on_G₀W₀'s_levels": {"G₀W₀_levels_[binding_eV,kinetic_eV,electrons,make-up]": [[13.4, 70.0, 6, "54% F 2p"], [16.0, 96.5, 8, "100% F 2p"], [16.3, 74.1, 2, "79% F 2p"], [16.5, 93.3, 10, "100% F 2p"], [16.8, 90.0, 6, "97% F 2p"], [17.6, 85.2, 16, "99% F 2p"], [20.3, 64.7, 6, "63% F 2p, 26% C 2p"], [20.9, 75.1, 16, "72% F 2p"], [22.3, 59.3, 2, "53% F 2p, 29% C 2p"], [24.3, 82.1, 6, "53% F 2p, 21% C 2s"], [25.0, 55.6, 2, "27% F 2p, 21% C 2s"], [39.0, 105.6, 16, "82% F 2s"], [40.3, 90.0, 8, "68% F 2s", "DFT's"], [287.2, 435.9, 8, "100% C 1s", "DFT's"], [675.7, 1012.8, 24, "100% F 1s", "DFT's"]], "BEB_cross_section_Å²": {"15 eV": 0.193, "20 eV": 2.15, "30 eV": 8.48, "50 eV": 16.1, "70 eV": 19.6, "100 eV": 21.3, "200 eV": 19.9, "500 eV": 13.3, "1000 eV": 8.52}, "its_peak": {"eV": 117, "Å²": 21.5}, "BEB_rate_coefficient_for_Maxwellian_electrons_m³_per_s": {"kT = 2 eV": 4.5e-17, "kT = 3 eV": 7.6e-16, "kT = 5 eV": 9.3e-15, "kT = 10 eV": 8.1e-14}, "agreement": "Its first level, at 13.39 eV, is 4% above ωB97M-V's vertical ionisation energy. Its peak is 19% above that on Hartree–Fock's levels, and its rate at kT = 3 eV is 33% above theirs."}, "in_ωB97M-V": {"dipole_moment_D": 0.01, "mean_polarisability_Å³": 12.7}, "atoms_in_ωB97X-D3(BJ)_Å": "Si 0.000 0.000 0.000; F 0.749 0.085 2.614; C 0.746 -0.791 1.590; F 2.017 -1.190 1.383; F 0.031 -1.869 1.970; F -2.384 0.253 1.279; C -1.594 0.978 0.462; F -1.288 2.128 1.096; F -2.309 1.288 -0.636; F -1.561 -2.041 -0.893; C -0.439 -1.390 -1.260; F -0.642 -0.878 -2.491; F 0.554 -2.296 -1.348; F 2.263 0.518 -1.415; C 1.285 1.201 -0.788; F 0.700 2.010 -1.693; F 1.859 1.977 0.153", "notes_on_the_results": {"doubts": ["ωB97M-V probably spreads the hole over the fluorines too widely. For 112 smaller fluorides where r²SCAN is similarly low, its vertical ionisation energy was a median 0.31 eV (2%) below CCSD(T)'s, and mostly 0.1 to 0.5 eV."]}, "run_times": ["ωB97X-D3(BJ) relaxations of a neutral species, with its vibrations, and its single points in four functionals and with spin–orbit coupling, and its ions at that structure, its Hartree–Fock orbitals and its dipole in small fields, in PySCF (17 atoms): 1,898 s on 16 vCPUs (Intel Xeon).", "ωB97X-D3(BJ) single points of a neutral and its cation, with the neutral's Hartree–Fock orbitals and G0W0 levels, in PySCF (17 atoms): 436 s on 16 vCPUs (AMD EPYC)."]}